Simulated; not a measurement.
{"formula": "InOF", "space_group": "P4_12_12", "property": "refractive index and optical absorption", "method": {"name": "r²SCAN by independent particles, moved to HSE06's gap, without excitons, local fields, phonons or spin–orbit coupling", "program": "dft", "known_error": "In our tests on 54 crystals with direct gaps over 1.2 eV, it missed the refractive index measured below the gap by 3% on average, while Abbe numbers were about a quarter too high, and absorption near the edge was often only half the measured."}, "notes": ["The onsets share the error of HSE06's gap. In our tests on 31 oxides and halides of Zn, Cd, Ga, In, Ge, Sn or Sb, HSE06's gap was nearly always narrower than the measured one, by 0.55 eV on average.", "The remaining notes are on the crystal's structure and ground state.", "The gap of an oxide of Zn, Cd, In or tetravalent Sn in r²SCAN is often half the real one."], "caution": "The crystal's structure or ground state is in some doubt; see the notes after the results.", "values": {"refractive_index_at_long_wavelengths": 1.75, "electronic_permittivity": 3.07, "refractive_index_at_589_nm": 1.78, "refractive_index_at_589_nm_by_polarisation": {"across c": 1.76, "along c": 1.83}, "birefringence_at_long_wavelengths": 0.064, "birefringence_at_589_nm": 0.062, "abbe_number": 30, "onset_of_direct_absorption_at_1_per_μm_eV": 3.73, "onset_above_band_gap_eV": 0.53, "onset_of_direct_absorption_at_10_per_μm_eV": 5.1, "direct_absorption_at_589_nm_per_μm": 0, "efficiency_of_an_ideal_solar_cell_0.5_μm_thick_by_direct_absorption_percent": 0.4}, "structure": {"cell": {"a": 4.989, "c": 6.591}, "sites": [["In", "4a", 0.0321, 0.0321, 0], ["O", "4a", 0.3275, 0.3275, 0], ["F", "4a", 0.7112, 0.7112, 0]], "relaxed_in": "r²SCAN", "starting_structure": "a calculated one from the Open Quantum Materials Database"}, "ground_state": {"method": "r²SCAN", "program": "dft", "energy_above_hull_meV_per_atom": 54, "magnetic_order": "none"}, "notes_on_the_results": {"notes": ["Every transition is moved up by 1.16 eV, which makes the least direct gap 3.20 eV, as in HSE06. That is also its band gap.", "The transition across r²SCAN's least direct gap, at Γ, is forbidden or nearly so: its Kane energy 2|p|²/m is under 0.01 eV. The first transition at that point whose mean Kane energy is 1 eV or more lies 0.52 eV higher.", "Direct absorption that is under 1 per μm, but can still matter in a thick piece, begins at the least direct gap of 3.20 eV.", "Some polarisation reaches 1 per μm at 3.72 eV, and at 4.09 eV all of them do, a spread of 0.38 eV. By axis, it is first reached at 3.72 eV across c and 4.09 eV along c.", "Up to 10 eV, the mean ε₂, smoothed by 0.1 eV, has peaks of 1.8 at 7.3 eV, 2.2 at 8.7 eV and 2.2 at 9.6 eV.", "Sunlight (AM1.5G) offers 1.1 mA/cm² above the band gap of 3.20 eV, of which a film 500 nm thick on a mirror, with no reflection at its front, absorbs 0.2. With only the radiative loss of a perfect absorber with that gap, a film's efficiency would be 0.4%.", "The remaining notes are on the crystal's structure and ground state.", "The crystal lies 54 meV per atom above another structure of this formula, one from the Materials Project in space group Fddd."]}, "run_times": {"this_property": ["HSE06 single point (12 atoms, 64 k-points): 10 s on 16 vCPUs (AMD EPYC).", "r²SCAN single point with independent-particle optics (12 atoms, 96 k-points, 48-point k-mesh for the optics, 88 bands, k·p interpolation between the k-points): 36 s on 4 vCPUs (AMD EPYC).", "r²SCAN single point with independent-particle optics (12 atoms, 96 k-points, 1 k-point for the optics, 18 empty bands): 13 s on 4 vCPUs (AMD EPYC).", "Together these used 5.9 vCPU-minutes."]}}